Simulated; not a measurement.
{"formula": "MnPd6In3", "space_group": "P2_1/m", "property": "electric field gradients and quadrupole couplings", "method": {"name": "r²SCAN", "program": "our DFT code", "known_error": "In our tests on 74 crystals, none a known magnet or with a U, 83 quadrupole couplings lay typically 10% from the measured ones, but small ones can be far off, and in four salts with nearly degenerate d orbitals Fe's Mössbauer splittings were mostly 1.6 to 3 times too large."}, "notes": ["The gradients are for atoms at rest. Vzz is the tensor's principal value of largest size. A coupling is the size of eQVzz/h, for the isotope's tabulated quadrupole moment Q (Stone, IAEA, INDC(NDS)-0833, 2021). A site's number counts its element's sites in the structure's order.", "Spin–orbit coupling is left out, which can move the gradients at and beside In. In our tests it moved some heavy elements' by next to nothing, and Bi's in Bi₂Se₃ by over half.", "The gradients are those of the magnetic state, whose order, uneven filling of the orbitals or slight distortion can give a site a gradient or an asymmetry that the structure's symmetry forbids. Where it makes a site's atoms differ, the largest is given. An NQR line leaves out the hyperfine field of that order, which would split it.", "The remaining notes are on the crystal's structure and ground state.", "A non-collinear magnetic order, of which none was calculated, may be lower.", "r²SCAN can give a metal moments that are too large, or that the real one lacks, and can choose the wrong order."], "caution": "Some of these results are doubtful; see the notes after them.", "values": {"sites": {"Mn": {"Vzz_1e21_V_per_m2": -1.05, "asymmetry": 0.95, "isotope": "55Mn", "quadrupole_coupling_size_MHz": 8.41, "highest_NQR_line_MHz": 2.24}, "Pd1": {"Vzz_1e21_V_per_m2": -2.43, "asymmetry": 0.03, "isotope": "105Pd", "quadrupole_coupling_size_MHz": 38.8, "highest_NQR_line_MHz": 11.6}, "Pd2": {"Vzz_1e21_V_per_m2": 4.76, "asymmetry": 0.3, "isotope": "105Pd", "quadrupole_coupling_size_MHz": 76.0, "highest_NQR_line_MHz": 22.4}, "Pd3": {"Vzz_1e21_V_per_m2": -1.83, "asymmetry": 0.13, "isotope": "105Pd", "quadrupole_coupling_size_MHz": 29.2, "highest_NQR_line_MHz": 8.73}, "Pd4": {"Vzz_1e21_V_per_m2": -2.55, "asymmetry": 0.59, "isotope": "105Pd", "quadrupole_coupling_size_MHz": 40.7, "highest_NQR_line_MHz": 11.5}, "Pd5": {"Vzz_1e21_V_per_m2": 2.75, "asymmetry": 0.35, "isotope": "105Pd", "quadrupole_coupling_size_MHz": 43.9, "highest_NQR_line_MHz": 12.9}, "Pd6": {"Vzz_1e21_V_per_m2": 2.42, "asymmetry": 0.57, "isotope": "105Pd", "quadrupole_coupling_size_MHz": 38.6, "highest_NQR_line_MHz": 11.0}, "In1": {"Vzz_1e21_V_per_m2": 1.97, "asymmetry": 0.98, "isotope": "115In", "quadrupole_coupling_size_MHz": 36.8, "highest_NQR_line_MHz": 5.62}, "In2": {"Vzz_1e21_V_per_m2": -2.09, "asymmetry": 0.77, "Vzz_axis": "towards a neighbouring Mn", "isotope": "115In", "quadrupole_coupling_size_MHz": 39.0, "highest_NQR_line_MHz": 6.17}, "In3": {"Vzz_1e21_V_per_m2": -3.31, "asymmetry": 0.86, "Vzz_axis": "towards a neighbouring Pd", "isotope": "115In", "quadrupole_coupling_size_MHz": 61.8, "highest_NQR_line_MHz": 9.66}}}, "structure": {"cell": {"a": 7.608, "b": 4.649, "c": 10.012, "beta": 112.18}, "sites": [["Mn", "2e", 0.0444, 0.25, 0.4196], ["Pd", "2e", 0.1415, 0.25, 0.7081], ["Pd", "2e", 0.3334, 0.25, 0.3234], ["Pd", "2e", 0.5364, 0.25, 0.923], ["Pd", "2e", 0.7496, 0.25, 0.5138], ["Pd", "2e", 0.8425, 0.25, 0.8207], ["Pd", "2e", 0.9359, 0.25, 0.1333], ["In", "2e", 0.2151, 0.25, 0.0163], ["In", "2e", 0.4603, 0.25, 0.6203], ["In", "2e", 0.6407, 0.25, 0.2178]], "relaxed_in": "r²SCAN", "starting_structure": "a calculated one from the Alexandria database"}, "ground_state": {"method": "r²SCAN", "program": "our DFT code", "energy_above_hull_meV_per_atom": 50, "magnetic_order": "antiferromagnetic"}, "notes_on_the_results": {"notes": ["By Löwdin's projections, In1's p orbital along the axis of Vzz holds 0.68 electrons, and the two across it 0.72 each on average; In2's p orbital along the axis of Vzz holds 0.80 electrons, and the two across it 0.72 each on average; In3's p orbital along the axis of Vzz holds 0.77 electrons, and the two across it 0.73 each on average. These counts move charge from anions to cations, so they compare only between sites with like neighbours, and to about 0.03 electron. In our tests an imbalance of under 0.2 electron followed the gradient poorly.", "The gradient at Pd1, Pd2, Pd3, Pd4, Pd5 and Pd6 is what is left of large parts that cancel. In our repeats of gradients over 0.3 × 10²¹ V/m² that passed our other checks, our DFT code's and VASP's sizes differed by over a quarter at 3 of 36 sites of Pd and 12 of 55 of Pt.", "At Mn, Pd1, Pd2, Pd3, Pd4, Pd5 and Pd6, a coarser mesh of k-points may change the gradient by up to a quarter, or by 0.04 × 10²¹ V/m² where it is small.", "Where the asymmetry is near 1, Vzz's sign and axis say little."]}, "run_times": {"this_property": ["Our DFT code, r²SCAN single point with electric field gradients, 2 runs (20 atoms, spin-polarised): 4.1 min (270 k-points) and 8.1 min (588 k-points) on 16 vCPUs (Intel Xeon).", "Our DFT code, r²SCAN single point (20 atoms, 270 k-points, spin-polarised): 8.4 min on 16 vCPUs (Intel Xeon).", "Together these used 5.5 vCPU-hours."]}}